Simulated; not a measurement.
{"formula": "Y2NiSn4", "space_group": "Amm2", "property": "electric field gradients and quadrupole couplings", "method": {"name": "r²SCAN", "program": "our DFT code", "known_error": "In our tests on 74 crystals, 83 quadrupole couplings of various elements lay typically 10% from the measured ones, and within 25% four times in five, though small ones can be far off."}, "notes": ["The gradients are for atoms at rest. Vzz is the tensor's principal value of largest size. A coupling is the size of eQVzz/h, for the isotope's tabulated quadrupole moment Q (Stone, IAEA, INDC(NDS)-0833, 2021). A site's number counts its element's sites in the structure's order.", "Spin–orbit coupling is left out, which can move the gradients at and beside Sn. In our tests it moved some heavy elements' by next to nothing, and Bi's in Bi₂Se₃ by over half.", "The gradient at Ni is less sure than the known error says. In our repeats of gradients over 0.3 × 10²¹ V/m² that passed our other checks, our DFT code's and VASP's sizes differed by over a quarter at 17 of 48 sites of Ni and 12 of 44 of Ir, against 4% of all others."], "caution": "Some of these results are doubtful; see the notes after them.", "structure": {"cell": {"a": 4.396, "b": 4.385, "c": 17.354}, "sites": [["Y", "2a", 0, 0, 0], ["Y", "2b", 0.5, 0, 0.2107], ["Ni", "2a", 0, 0, 0.7928], ["Sn", "2a", 0, 0, 0.3641], ["Sn", "2a", 0, 0, 0.6517], ["Sn", "2b", 0.5, 0, 0.5429], ["Sn", "2b", 0.5, 0, 0.8631]], "relaxed_in": "r²SCAN", "starting_structure": "a guess, made by putting other elements into another crystal's structure, and relaxing or resizing it with learned potentials"}, "values": {"sites": {"Y1": {"Vzz_1e21_V_per_m2": -1.07, "asymmetry": 0.96}, "Y2": {"Vzz_1e21_V_per_m2": 0.96, "asymmetry": 0.69}, "Ni": {"Vzz_1e21_V_per_m2": -1.22, "asymmetry": 0.76, "Vzz_axis": "along c (towards a neighbouring Sn)", "isotope": "61Ni", "quadrupole_coupling_size_MHz": 4.77, "highest_NQR_line_MHz": 2.6}, "Sn1": {"Vzz_1e21_V_per_m2": 21.4, "asymmetry": 0.54}, "Sn2": {"Vzz_1e21_V_per_m2": -5.75, "asymmetry": 0.63}, "Sn3": {"Vzz_1e21_V_per_m2": -16.3, "asymmetry": 0.88}, "Sn4": {"Vzz_1e21_V_per_m2": 21.9, "asymmetry": 0.53}}}, "ground_state": {"method": "r²SCAN", "program": "our DFT code", "energy_above_hull_meV_per_atom": 27, "magnetic_order": "none"}, "notes_on_the_results": {"notes": ["By Löwdin's projections, Ni's d orbitals hold 8.97 electrons, and dxy + dx²−y² − (dxz + dyz)/2 − dz² is −0.06, with z along the axis of Vzz. These counts move charge from anions to cations, so they compare only between sites with like neighbours, and to about 0.03 electron. A positive imbalance makes Vzz more positive, but uneven p orbitals, which aren't counted, often outweigh it.", "At Y1, Y2, Sn1, Sn2, Sn3 and Sn4, a coarser mesh of k-points may change the gradient by up to a quarter, or by 0.04 × 10²¹ V/m² where it is small.", "Where the asymmetry is near 1, Vzz's sign and axis say little.", "The remaining notes are on the crystal's structure and ground state.", "Another structure of this formula, one built by analogy in space group Pnma, lies 17 meV per atom below the crystal."]}, "run_times": {"this_property": ["Our DFT code, r²SCAN single point with electric field gradients, 2 runs (7 atoms): 18 s (1,188 k-points) and 31 s (2,560 k-points) on 16 vCPUs (AMD EPYC).", "Our DFT code, r²SCAN single point (7 atoms, 540 k-points): 48 s on 4 vCPUs (AMD EPYC).", "Together these used 16 vCPU-minutes."]}}